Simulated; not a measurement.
{"series": "Capture at the levels of Nb_Hf–Y_Hf in monoclinic HfO₂", "what_changes": "the charge", "about": "These values are gathered from the members' own records, and the series may have further members that aren't given here. A pair of members is compared in the methods that have both. The methods disagree on it if two put it in opposite orders, each by more than any stated margin, and it's otherwise too close to tell if one is within that margin. Signs are counted likewise. A percentage is null where the mean size is within the margin. Agreement between methods doesn't show that they're right.", "quantities": [{"quantity": "the level above the valence band, in eV", "methods_and_checks": ["DFT, in supercells of 120 to 224 sites, with the screened hybrid HSE06, r²SCAN with 1/ε∞ of exact exchange (DD-r²SCAN), the middle-range hybrid HISS and plain r²SCAN. Each has its own band edges and its own curves, along the line between the two charges' minima. A small v is a vacancy. HSE06's levels passed their lab check, missing 55 measured ones, mostly in Si, Ge and GaN, by 0.13 eV on average (10% of the gap), while HISS's and r²SCAN's failed it. HSE06's differences within a host missed by 0.14 eV, nearly their own mean size, its only three in oxides were about 0.4 eV too shallow, and no gate oxide or silicon nitride was checked."], "members": [{"member": "(+1/0)", "note": "Its own record has further notes.", "HSE06": 0.3, "DD-r²SCAN": 0.78, "HISS": 0.81}, {"member": "(0/-1)", "note": "Its own record has further notes.", "HSE06": 4.01, "DD-r²SCAN": 4.37, "HISS": 4.4, "r²SCAN": 3.37}, {"member": "(-1/-2)", "note": "Its own record has further notes.", "HSE06": 4.78, "DD-r²SCAN": 5.13, "HISS": 5.31, "r²SCAN": 4.0}], "agreement": {"margin": 0.03, "all methods": {"on_each_member's_sign": {"agree": 3, "disagree": 0}, "on_each_pair's_order": {"agree": 3, "disagree": 0}}, "DD-r²SCAN against HSE06": {"on_each_member's_sign": {"agree": 3, "disagree": 0}, "on_each_pair's_order": {"agree": 3, "disagree": 0}, "mean_difference": 0.397, "mean_absolute_difference_as_percent_of_the_mean_size": 13.1, "mean_absolute_difference_in_changes_between_members_as_percent_of_their_mean_size": 2.9}, "HISS against HSE06": {"on_each_member's_sign": {"agree": 3, "disagree": 0}, "on_each_pair's_order": {"agree": 3, "disagree": 0}, "mean_difference": 0.477, "mean_absolute_difference_as_percent_of_the_mean_size": 15.7, "mean_absolute_difference_in_changes_between_members_as_percent_of_their_mean_size": 3.1}, "r²SCAN against HSE06": {"on_each_member's_sign": {"agree": 2, "disagree": 0}, "on_each_pair's_order": {"disagree": 0}, "mean_difference": -0.71, "mean_absolute_difference_as_percent_of_the_mean_size": 16.2, "mean_absolute_difference_in_changes_between_members_as_percent_of_their_mean_size": 18.2}}}, {"quantity": "the mean of the two charges' relaxation energies, in eV", "methods_and_checks": ["DFT, in supercells of 120 to 224 sites, with the screened hybrid HSE06, r²SCAN with 1/ε∞ of exact exchange (DD-r²SCAN), the middle-range hybrid HISS and plain r²SCAN. Each has its own band edges and its own curves, along the line between the two charges' minima. A small v is a vacancy. These missed their lab check: 20 in HSE06, mostly in GaN, were too large by 0.17 eV on average (53% of their mean), as an offset and not a factor, though changes within a host were good to 28%."], "members": [{"member": "(+1/0)", "note": "Its own record has further notes. HSE06's, DD-r²SCAN's and HISS's rest on an extended curve.", "HSE06": 1.14, "DD-r²SCAN": 1.3, "HISS": 1.41}, {"member": "(0/-1)", "note": "Its own record has further notes.", "HSE06": 0.93, "DD-r²SCAN": 0.97, "HISS": 1.02, "r²SCAN": 0.85}, {"member": "(-1/-2)", "note": "Its own record has further notes.", "HSE06": 0.88, "DD-r²SCAN": 0.94, "HISS": 0.99, "r²SCAN": 0.78}], "agreement": {"margin": 0.03, "all methods": {"on_each_member's_sign": {"agree": 3, "disagree": 0}, "on_each_pair's_order": {"agree": 2, "disagree": 0}}, "DD-r²SCAN against HSE06": {"on_each_member's_sign": {"agree": 3, "disagree": 0}, "on_each_pair's_order": {"agree": 2, "disagree": 0}, "mean_difference": 0.0867, "mean_absolute_difference_as_percent_of_the_mean_size": 8.8, "mean_absolute_difference_in_changes_between_members_as_percent_of_their_mean_size": 46.2}, "HISS against HSE06": {"on_each_member's_sign": {"agree": 3, "disagree": 0}, "on_each_pair's_order": {"agree": 2, "disagree": 0}, "mean_difference": 0.157, "mean_absolute_difference_as_percent_of_the_mean_size": 15.9, "mean_absolute_difference_in_changes_between_members_as_percent_of_their_mean_size": 69.2}, "r²SCAN against HSE06": {"on_each_member's_sign": {"agree": 2, "disagree": 0}, "on_each_pair's_order": {"disagree": 0}, "mean_difference": -0.09, "mean_absolute_difference_as_percent_of_the_mean_size": 9.9, "mean_absolute_difference_in_changes_between_members_as_percent_of_their_mean_size": 40.0}}}, {"quantity": "the classical barrier to capturing an electron, in eV, where the level is in the gap and the curves give one under 2.5", "methods_and_checks": ["DFT, in supercells of 120 to 224 sites, with the screened hybrid HSE06, r²SCAN with 1/ε∞ of exact exchange (DD-r²SCAN), the middle-range hybrid HISS and plain r²SCAN. Each has its own band edges and its own curves, along the line between the two charges' minima. A small v is a vacancy. These missed their lab check: half of 16 in HSE06 were 0.12 to 2.3 eV where the measured activation energy is under 0.09, so a high one doesn't show that the real capture is slow."], "members": [{"member": "(+1/0)", "note": "Its own record has further notes. HSE06's is over 2.5."}, {"member": "(0/-1)", "note": "Its own record has further notes. r²SCAN's rests on an extended curve.", "r²SCAN": 0.04}, {"member": "(-1/-2)", "note": "Its own record has further notes.", "HSE06": 0.0, "DD-r²SCAN": 0.08, "HISS": 0.02, "r²SCAN": 0.01}]}, {"quantity": "the classical barrier to capturing a hole, in eV, where the level is in the gap and the curves give one under 2.5", "methods_and_checks": ["DFT, in supercells of 120 to 224 sites, with the screened hybrid HSE06, r²SCAN with 1/ε∞ of exact exchange (DD-r²SCAN), the middle-range hybrid HISS and plain r²SCAN. Each has its own band edges and its own curves, along the line between the two charges' minima. A small v is a vacancy. These missed their lab check: half of 16 in HSE06 were 0.12 to 2.3 eV where the measured activation energy is under 0.09, so a high one doesn't show that the real capture is slow."], "members": [{"member": "(+1/0)", "note": "Its own record has further notes. HSE06's, DD-r²SCAN's and HISS's rest on an extended curve.", "DD-r²SCAN": 0.04, "HISS": 0.06}, {"member": "(0/-1)", "note": "Its own record has further notes. HSE06's is over 2.5."}, {"member": "(-1/-2)", "note": "Its own record has further notes. HSE06's is over 2.5."}]}]}